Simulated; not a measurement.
{"fragment": "RhCl(CO)2", "formula": "RhC2O2Cl", "covered_by": "Cl*, 6 in the cell, or 6.0 a nm²", "face": "Rh(111)", "about": "Part of a network of reactions for the thermal atomic layer deposition of Rh on itself. The slab was cut from the crystal at rev-vdW-DF2's lattice (a = 3.811 Å), and is 6.6 Å thick, with its lowest 50% of atoms held. In rev-vdW-DF2's tests of this slab with Cl, CO and an adatom, a finer k-mesh than the energies' moved an energy of adsorption by up to 0.01 eV (0.6%), a wider cell (where the site was the same) by 0.04 eV (2.1%), and more held layers by 0.06 eV (3.0%), where the percentages are of those energies' mean size. The clean slab has no moment in rev-vdW-DF2, but r²SCAN+rVV10 has a magnetic state that is 3 meV an atom lower, which isn't used.", "method": "Plane-wave PAW DFT in our DFT code. rev-vdW-DF2 made the structures and vibrations, from starts that learned potentials proposed, and r²SCAN+rVV10, optB88-vdW and RPBE are single points on those structures. optB88-vdW is close kin to rev-vdW-DF2, so their agreement shows little. RPBE has no dispersion, so it binds large fragments too weakly, to the slab and to each other. A star marks what is adsorbed. Energies are electronic, with no zero-point energy unless they say so. PET-MAD ran with D3 dispersion. The slab is Rh64, with its lowest 32 atoms held, in a cell of 1.01 nm² by 27.5 Å, with a dipole correction. Its k-mesh is 2×2 shifted for structures and 3×3 shifted for energies, which are extrapolated from a Gaussian smearing of 0.2 eV. Each energy had a search for lower electronic states. rev-vdW-DF2's also tested for a magnet, and the other methods have spin only where it found one. In a bond or a structure the slab's atoms are marked (s) and the layer's (l), and z is from the slab's highest atom under the layer alone. Atoms count as bonded within 1.22 times the sum of their covalent radii plus 0.1 Å, and hollows of different stacking aren't told apart. Wavenumbers are with the slab held still, so by the reduced mass the stretch of a bond to one of its atoms is too low, by up to about half where that atom is much the lighter. The layer is held still too, so the stretch of a heavy atom's bond to one of its light atoms can be several times too low. The layer's copies are spectators, and whatever the equation names is added to them. Every structure has that same count, which stay whole on the slab but are arranged anew, and its energy is taken against the layer alone, as its own search arranged it, which needn't be the lowest way. What is added can squeeze the spectators into the rest of a small cell, which can cost more than on a wide face at this coverage. Only a metal atom that is added, bare or in a complex, may bond to spectators, and not if one of its ligands is their like. Any other bond to one counts as another species, and so as another step. Whether such a layer would form, or last at a process's temperature, isn't tested here.", "the_layer_alone_in_rev-vdW-DF2": {"copies_by_their_bonds": {"Cl to 3 Rh": 4, "Cl to 2 Rh": 2}}, "known_errors": ["Against 9 binding energies of H, O and small molecules on Ru, Rh and Ir, derived from measurements, the mean absolute error was 0.33 eV (29% of the mean size) in rev-vdW-DF2, 0.49 (43%) in r²SCAN+rVV10, 0.33 (29%) in optB88-vdW and 0.29 (25%) in RPBE. In rev-vdW-DF2, all of them were too strong. RPBE's error is mostly that of NH₃ and two alkanes, which it binds too weakly or not at all. In rev-vdW-DF2, 7 differences between them of over 0.2 eV (0.61 on average) were 25% off, and 100% had the right sign. So rev-vdW-DF2 missed our pass mark (0.2 eV and 25%, with differences under 50% off and 85% right in sign). Trends between faces are barely tested. No measured case had a halogen, a precursor or a large ligand, or was on Mo or a compound.", "In all 26 whole reactions that were checked against tabulated enthalpies (of metal halides, carbonyls and RuO₄), all four methods put the way from the gaseous precursor to the film too far uphill, by a mean 1.6 to 1.9 eV a molecule (47% to 57% of the mean size). Their spread doesn't show this error, and how it's shared among the steps is unknown.", "That check is of clean faces. Among spectators only two values were checked, water's binding among O on Ru and CO's barrier to burning among O on Rh (with 0.44 of a layer, against the measured 0.5), and the mean absolute error was 0.18 eV (20% of the mean size) in rev-vdW-DF2, 0.33 (37%) in r²SCAN+rVV10, 0.18 (21%) in optB88-vdW and 0.27 (30%) in RPBE. These are too few for a pass.", "A lower arrangement may exist. A fragment that is no step's reactant has seldom had such a start.", "Of 161 random states and tops on covered faces, a search twice as long from another seed found one lower by over 0.1 eV for 29 (18%), by 1.12 eV at most, and only a higher one for 25. It found one for 1 of the 2 that had none.", "In 14 random cases with no spin in the narrower cells, VASP's r²SCAN+rVV10 gave the saddles' heights over their two ends within 0.008 eV of this program's on average (1.0% of their mean size), and 0.04 eV at worst."], "search": "The learned potential PET-MAD relaxed 56 starts, and then 32 changes to the lowest. The starts brought the free molecule down onto the layer or into a hole in it, or took its poses from the clean face, so a lower form may lie behind a barrier. Some were set aside, as it bonded to a spectator (32 starts); a spectator rose out of contact with the slab (4 starts). Another learned potential relaxed the lowest again. DFT relaxed 6 of the proposed structures.", "reaction": "RhCl(CO)2(g) → RhCl(CO)2*", "its_energy_eV": {"covered": {"rev-vdW-DF2": -2.32, "r²SCAN+rVV10": -2.61, "optB88-vdW": -2.4, "RPBE": -0.49, "range": "2.12 eV, 108% of their mean size (0.29 eV without RPBE)", "signs": "agree"}, "clean": {"rev-vdW-DF2": -3.58, "r²SCAN+rVV10": -4.14, "optB88-vdW": -3.53, "RPBE": -1.92}}, "rise_from_the_clean_face_eV": {"rev-vdW-DF2": 1.26, "r²SCAN+rVV10": 1.52, "optB88-vdW": 1.13, "RPBE": 1.43, "range": "0.39 eV, 29% of their mean size (0.39 eV without RPBE)", "signs": "agree"}, "in_rev-vdW-DF2": {"bonded": "Rh to 3 Rh; C to 1 Rh (×2)", "bonded_on_the_clean_face": "Rh to 3 Rh; C to 1 Rh (×2); Cl to 2 Rh", "bonds_to_the_slab_Å": {"Rh1–Rh(s)": [2.5, 2.74, 2.75], "C2–Rh(s)": [1.98], "C4–Rh(s)": [1.98]}, "own_bonds_Å": {"Rh1–C2": 2.0, "C2–O3": 1.17, "Rh1–C4": 2.0, "C4–O5": 1.17, "Rh1–Cl6": 2.24}, "bader_charge_e": -0.33, "bader_charges_e": {"Rh1": 0.46, "C2": 0.86, "O3": -1.06, "C4": 0.87, "O5": -1.06, "Cl6": -0.41}, "work_function_eV": {"the_layer_alone": 5.45, "with_it": 6.3}, "wavenumbers_cm-1": "34 58 76 84 86 105 163 223 225 357 382 386 391 404 447 481 1832 1843", "to_the_nearest_spectators_Å": ["C4–Cl(l) 3.33", "O5–Cl(l) 3.41", "O5–Cl(l) 3.43"], "structure_Å": "Rh1 0.00 0.00 2.15; C2 -0.39 -1.97 2.10; O3 -0.47 -2.71 3.00; C4 -1.86 0.73 2.09; O5 -2.53 1.08 2.99; Cl6 1.34 1.09 3.58; Rh(s) 0.97 0.57 -0.08; Rh(s) -0.39 -1.81 0.13; Rh(s) -1.76 0.58 0.12; Cl(l) -3.76 -2.00 2.17; Cl(l) -3.82 4.07 1.96; Cl(l) -5.78 1.13 1.87"}, "doubts": ["Some of these results are doubtful; see the notes after them."], "notes_on_the_results": {"doubts": ["In rev-vdW-DF2 2 of 6 starts of RhCl(CO)2* didn't stay as they were. The lowest of those bonded to a spectator, or changed or pushed off one, 0.32 eV below the given state, which may be short-lived."]}, "run_times": ["a search for a fragment's layers with the learned potential PET-MAD (80 atoms): 1,320 s on 16 vCPUs (AMD EPYC).", "anneals by molecular dynamics, and relaxations with a learned potential, and not DFT (70 atoms): 82 s on one shared H100.", "relaxations with a learned potential, and not DFT, 2 runs (70 to 76 atoms): 1 to 2 s each on one shared H100.", "rev-vdW-DF2 relaxation of a slab in our DFT code, 10 runs (70 to 76 atoms): 43 to 522 s each on 16 vCPUs (AMD EPYC, Intel Xeon).", "rev-vdW-DF2 single point on a slab in our DFT code, with a search for lower electronic states, 4 runs (70 to 76 atoms): 25 to 321 s each on 16 vCPUs (AMD EPYC).", "a search for a fragment's poses with the learned potential PET-MAD (70 atoms): 605 s on 16 vCPUs (AMD EPYC).", "a search for a fragment's poses among spectators with the learned potential PET-MAD, 2 runs (76 atoms): 433 to 467 s each on 16 vCPUs (AMD EPYC, Intel Xeon).", "r²SCAN+rVV10 single point on a slab in our DFT code, with a search for lower electronic states, 2 runs (70 to 76 atoms): 147 to 275 s each on 16 vCPUs (AMD EPYC, Intel Xeon).", "optB88-vdW single point on a slab in our DFT code, with a search for lower electronic states, 2 runs (70 to 76 atoms): 36 to 59 s each on 16 vCPUs (AMD EPYC).", "RPBE single point on a slab in our DFT code, with a search for lower electronic states, 2 runs (70 to 76 atoms): 42 to 57 s each on 16 vCPUs (AMD EPYC).", "rev-vdW-DF2 force constants of an adsorbate by finite differences in our DFT code (76 atoms): 2,232 s on 16 vCPUs (Intel Xeon)."]}